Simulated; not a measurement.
{"formula": "YZrN2", "space_group": "R-3m", "property": "shifts of the vibrations at Γ with pressure", "method": {"name": "harmonic modes at Γ, from force constants by perturbation theory in r²SCAN, in cells with 2% less and more volume, with the shape and atoms relaxed", "program": "The DFT code, with our own scripts for the modes and their slopes", "known_error": "In our only test on a metal, Sb, the slope was nearly twice the measured one, while in 14 insulators without moments, half of 62 measured slopes, all under 10 cm⁻¹ per GPa, were met within 0.4."}, "notes": ["A Grüneisen parameter is −d ln ν/d ln V, and a slope is that times the frequency over the bulk modulus, both at zero pressure and 0 K.", "In our tests, two codes' Grüneisen parameters differed by up to 0.15 for lines above 170 cm⁻¹, and mostly by up to 0.4 for those from 90 to 150, and none under 90 was compared. For a line near 90 cm⁻¹ that pressure softens fast, they were −5.9 and −4.4.", "In our tests on 20 non-magnetic metals in r²SCAN, 1.5 times the k-points along each axis changed the highest line's Grüneisen parameter by 3% or less in 18, and by 10 and 14% in the other two.", "The k-points can move a metal's low modes far: in our tests a denser mesh raised one by half in one metal, and made a large imaginary one real in another."], "caution": "Some of these results are doubtful; see the notes after them.", "structure": {"cell": {"a": 3.326, "c": 16.473}, "sites": [["Y", "3a", 0, 0, 0], ["Zr", "3b", 0, 0, 0.5], ["N", "6c", 0, 0, 0.2436]], "relaxed_in": "r²SCAN", "starting_structure": "a calculated one from the Alexandria database"}, "values": {"highest_mode_slope_cm-1_per_GPa": 3.7, "highest_mode_gruneisen_parameter": 1.47, "least_gruneisen_parameter_of_modes_from_50_cm-1": 1.47, "modes": [{"frequency_cm-1": 157, "symmetry": "Eu", "allowed_in": "infrared", "gruneisen_parameter": 2.3, "slope_cm-1_per_GPa": 1.6, "kinetic_energy_and_motion": "Y 50%, Zr 50%"}, {"frequency_cm-1": 287, "symmetry": "A2u", "allowed_in": "infrared", "gruneisen_parameter": 1.47, "slope_cm-1_per_GPa": 2.0, "kinetic_energy_and_motion": "Y 55%, Zr 44%"}, {"frequency_cm-1": 435, "symmetry": "Eu", "allowed_in": "infrared", "gruneisen_parameter": 1.99, "slope_cm-1_per_GPa": 4.0, "kinetic_energy_and_motion": "N 87%; stretches Zr–N and Y–N"}, {"frequency_cm-1": 451, "symmetry": "A2u", "allowed_in": "infrared", "gruneisen_parameter": 1.85, "slope_cm-1_per_GPa": 3.9, "kinetic_energy_and_motion": "N 85%; stretches Y–N and Zr–N"}, {"frequency_cm-1": 460, "symmetry": "Eg", "allowed_in": "Raman", "gruneisen_parameter": 1.71, "slope_cm-1_per_GPa": 3.7, "kinetic_energy_and_motion": "N 100%; stretches Zr–N and Y–N"}, {"frequency_cm-1": 544, "symmetry": "A1g", "allowed_in": "Raman", "gruneisen_parameter": 1.47, "slope_cm-1_per_GPa": 3.7, "kinetic_energy_and_motion": "N 100%; stretches Y–N and Zr–N"}], "bulk_modulus_GPa": 215, "percent_change_of_axes_for_1_percent_of_volume": {"a": 0.34, "c": 0.32}}, "ground_state": {"method": "r²SCAN", "program": "dft", "energy_above_hull_meV_per_atom": 0, "magnetic_order": "none"}, "notes_on_the_results": {"notes": ["If it's really a metal, free electrons largely hide the infrared lines.", "A separate calculation of its harmonic spectrum, by frozen waves, found no imaginary mode at its own wavevectors."]}, "run_times": {"this_property": ["r²SCAN relaxation in a fixed cell, 5 runs (4 atoms, 4,000 k-points): from 4 s (1 step) to 14 s (3 steps) on 16 vCPUs, summing to 42 s.", "r²SCAN DFPT Γ-point phonons with their ground state, 3 runs (4 atoms, 4,000 k-points): 1.9 to 5.7 min each on 16 vCPUs, summing to 9.8 min.", "Together these used 2.8 vCPU-hours."]}}